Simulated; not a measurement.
{"formula": "As2O5", "space_group": "P2_12_12_1", "property": "quasiparticle band gap", "method": {"name": "G₀W₀ from r²SCAN, without phonons or spin–orbit coupling, but for the values that name the coupling", "program": "dft", "known_error": "In our tests on 25 oxides such as SnO₂, CaO and LaAlO₃, G₀W₀ from r²SCAN missed 12 measured band gaps by 0.4 eV on average, either way, and lay 0.3 above 13 edges of absorption."}, "notes": ["For the gap with spin–orbit coupling, each band edge is moved as the coupling moves it in r²SCAN.", "Excitons absorb light below this gap: by some tens of meV in a covalent semiconductor, by up to several tenths of an eV in an oxide, and by 1 to 4 eV where molecular ions or separate groups, such as NO₂⁻ or VO₄³⁻, hold them.", "The DFT code gives the quasiparticle levels, and our own scripts extrapolate them in plane waves and k-points and interpolate them onto a denser mesh of k-points.", "Coordinates of k are in the reciprocal axes of the conventional cell."], "caution": "Some of these results are doubtful; see the notes after them.", "structure": {"cell": {"a": 4.643, "b": 8.49, "c": 8.692}, "sites": [["As", "4a", 0.1156, 0.0326, 0.284], ["As", "4a", 0.1221, 0.6528, 0.902], ["O", "4a", 0.0492, 0.0049, 0.4748], ["O", "4a", 0.0965, 0.3161, 0.5408], ["O", "4a", 0.1392, 0.1088, 0.7538], ["O", "4a", 0.1755, 0.52, 0.3306], ["O", "4a", 0.2109, 0.2233, 0.2525]], "relaxed_in": "r²SCAN", "starting_structure": "a measured one from the Crystallography Open Database"}, "values": {"band_gap_eV": 4.71, "gap_type": "direct, or nearly so", "valence_top_at": "Γ", "conduction_bottom_at": "Γ", "least_direct_gap_eV": 4.71, "numerical_error_eV": 0.07, "quasiparticle_weight_at_valence_top": 0.78, "quasiparticle_weight_at_conduction_bottom": 0.82, "gap_between_the_same_states_in_r²SCAN_eV": 2.52, "gap_between_the_same_states_with_bare_exchange_eV": 12.5, "band_gap_with_spin_orbit_eV": 4.71, "least_direct_gap_with_spin_orbit_eV": 4.71}, "ground_state": {"method": "r²SCAN", "program": "dft", "energy_above_hull_meV_per_atom": 0, "band_gap_eV": 2.52, "magnetic_order": "none"}, "notes_on_the_results": {"notes": ["Other k-points, in another valley or along a flat band, lie so near an edge in energy that whether the gap is direct is too close to tell. Taken at face value, the valence band is 0.01 eV lower at a point near k = (0, 0.25, 0.25) than at Γ.", "On 16 k-points, with the screening and the empty bands cut off at 100 eV, G₀W₀'s gap is an unconverged 4.53 eV. Extrapolating the mesh, from 4 and 16 points, changes that by −0.01 eV. Extrapolating the basis, by runs with harder PAW files and cutoffs of up to 260 eV on a coarser mesh, and by a remainder that is fitted to higher cutoffs in small cells, changes it by +0.18 eV. The numerical error is about ±0.07 eV, mostly from the basis.", "Spin–orbit coupling changes r²SCAN's gap by under 0.02 eV."]}, "run_times": {"this_property": ["G₀W₀@r²SCAN quasiparticle energies with their ground state, 4 runs (28 atoms): from 51 s (2 k-points, 898 bands, 100 eV screening cutoff) to 2.3 min (2 k-points, 1,769 bands, 165 eV screening cutoff) on 4 vCPUs (Intel Xeon), summing to 5.5 min.", "G₀W₀@r²SCAN quasiparticle energies with their ground state, 2 runs (28 atoms): 32 s (16 k-points, 898 bands, 100 eV screening cutoff) and 2.3 min (2 k-points, 3,381 bands, 260 eV screening cutoff) on 16 vCPUs.", "r²SCAN single point with band energies (28 atoms, 45 k-points, bands at 2 k-points): 32 s on 4 vCPUs (Intel Xeon).", "r²SCAN+SOC single point with band energies (28 atoms, 45 k-points, with a search for the band edges over many further k-points): 16 s on 16 vCPUs (AMD EPYC).", "Together these used 74 vCPU-minutes."]}}